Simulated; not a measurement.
{"title": "Ta dissolved in MoP", "series": ["Guests in MoP, between the sites", "Guests in MoP, on the Mo site", "Ta in conducting borides, oxides and phosphides, between the sites", "Ta in conducting borides, oxides and phosphides, on a metal's site"], "method": "Plane-wave PAW DFT in our DFT code, in a neutral periodic cell of the ideal crystal, of fixed size, at 0 K, with no zero-point energy or spin–orbit coupling. The learned potentials PET-MAD-S 1.6 and PET-OMat-S 1.0 proposed starting structures, and give none of the values. r²SCAN relaxed them with quicker settings: a 2×2×2 k-mesh, a smearing of 0.2 eV, coarser grids, larger cores for a host's late metals, and plane waves that fade out around 390 eV. r²SCAN's energies are single points at those structures, on a 5×5×5 mesh (interpolated from a coarser one) with that cutoff at 450 eV and a search for lower electronic and magnetic states, and are extrapolated from a smearing of 0.1 eV to none. PBEsol, RPBE and optB86b-vdW gave single points on the coarse mesh, with spin only where r²SCAN has moments and with those structures stretched to each one's own lattice, and take r²SCAN's correction for the mesh. Tantalum has 13 valence electrons.", "definitions": "A solution energy is that of putting one guest atom in the crystal, and is positive where that costs energy. The guest comes from body-centred cubic Ta. A removed host atom goes to a reservoir at either of two limits. Each is where the host meets that pure element (body-centred cubic Mo; black P) or, if that comes first, where the other element's vacancies cost nothing. Each method has its own limits, which are named as in r²SCAN. These are outer bounds, which ignore antisites, the host's other compounds and any that the guest would form. A relaxation volume is by how much the defect would swell the crystal at a fixed shape (which the bulk modulus also assumes), from the cell's pressure. The strain energy is roughly what that swelling would take off the solution energy, and hasn't been taken off. A route's highest saddle includes the making of any vacancy, and so is its activation energy in equilibrium, along its easiest direction. Routes and sites that aren't listed aren't compared, and may be lower.", "known_errors": "These solution energies haven't been checked against measurements. Interstitials' barriers in compounds haven't been checked against measurements. In compounds, activation energies were on average 51% off the measured ones, and 9 of 10 were too high. That misses our mark for the values. In tests, a final mesh 1.6 times as dense moved 9 solution energies by 0.03 eV on average (0.9% of their size, and 0.06 eV at most). Cells of twice the size moved 15 solution energies by 0.05 eV on average (1.4% of their size, and 0.19 eV at most). VASP in our DFT code's place moved 9 solution energies by 0.01 eV on average (0.3% of their size, and 0.03 eV at most).", "host": {"name": "MoP", "structure": "WC type", "space_group": "P-6m2 (187)", "r²SCAN lattice constants, Å": [3.236, 3.236, 3.181], "r²SCAN bulk modulus, GPa": 233, "supercell": "128 sites, at least 12.73 Å from their images", "formation energy, eV per atom": {"r²SCAN": -0.71, "PBEsol": -0.76, "RPBE": -0.63, "optB86b-vdW": -0.69}, "r²SCAN mean Bader charges, e": {"Mo": 0.81, "P": -0.81}, "r²SCAN chemical potentials, in eV from the pure elements'": {"Mo-rich": {"Mo": 0.0, "P": -1.41}, "P-rich": {"Mo": -1.41, "P": 0.0}}}, "sites": {"on the Mo site": {"solution energy, eV": {"against pure Mo": {"r²SCAN": -0.36, "PBEsol": -0.3, "RPBE": -0.31, "optB86b-vdW": -0.33}, "Mo-rich": {"r²SCAN": -0.36, "PBEsol": -0.3, "RPBE": -0.31, "optB86b-vdW": -0.33}, "P-rich": {"r²SCAN": -1.77, "PBEsol": -1.82, "RPBE": -1.56, "optB86b-vdW": -1.7}}, "agreement": "r²SCAN, PBEsol, RPBE and optB86b-vdW put its value against pure Mo from -0.36 to -0.30 eV, a spread of 17% of r²SCAN's value.", "in r²SCAN": {"guest's nearest atoms' distances, Å": {"P": [2.48, 2.48, 2.48, 2.48, 2.48, 2.48], "Mo": [3.2, 3.2]}, "guest's Bader charge, e": 1.38, "guest's Bader volume, Å³": 12.9, "guest's moment, μB": 0.0, "relaxation volume, Å³": 2.8, "those distances in the perfect crystal, Å": {"P": [2.45, 2.45, 2.45, 2.45, 2.45, 2.45], "Mo": [3.18, 3.18]}, "guest's distance from the site, Å": 0.0, "largest move of a host atom, Å": 0.03, "strain energy of the fixed cell, eV": 0.0, "atoms around the guest (x y z from it, Å)": "P 1.63 -0.94 1.61; P 1.64 -0.94 -1.61; P -1.64 -0.94 1.61; P -1.64 -0.94 -1.61; P 0.00 1.89 1.61; P 0.00 1.89 -1.61; Mo 0.00 0.00 3.20; Mo 0.00 0.00 -3.20; Mo 1.62 2.80 0.00; Mo -1.62 -2.81 0.00; Mo -3.24 0.00 0.00; Mo -1.62 2.81 0.00; Mo 3.24 0.00 0.00; Mo 1.62 -2.81 0.00"}}, "added, as an interstitial": {"solution energy, eV": {"r²SCAN": 6.94, "PBEsol": 7.07, "RPBE": 6.59, "optB86b-vdW": 6.82}, "agreement": "r²SCAN, PBEsol, RPBE and optB86b-vdW put it from 6.59 to 7.07 eV, a spread of 7% of r²SCAN's value.", "in r²SCAN": {"form": "The guest is on a site of Mo, 0.11 Å from its centre. Empty or shared site: P (2.3 Å from the guest). An atom of P (2.6 Å from the guest) lies off the sites, 2.15 Å from an atom of Mo. An atom of Mo (3.2 Å from the guest) lies off the sites, 2.15 Å from an atom of P.", "guest's nearest atoms' distances, Å": {"P": [2.48, 2.49, 2.49, 2.51, 2.51, 2.64], "Mo": [3.22]}, "guest's Bader charge, e": 1.4, "guest's Bader volume, Å³": 13.5, "guest's moment, μB": 0.0, "relaxation volume, Å³": 28.1, "atoms around the guest (x y z from it, Å)": "P 0.00 1.95 1.54; P 1.67 -1.04 -1.52; P -1.67 -1.05 -1.52; P 1.61 -0.97 1.66; P -1.61 -0.97 1.66; P -0.01 1.44 -2.21; Mo 0.00 3.11 -0.85; Mo 0.00 -0.02 3.24; Mo -3.26 -0.05 0.09; Mo 3.26 -0.05 0.09; Mo 1.62 -2.86 0.09; Mo -1.62 -2.86 0.09; Mo 0.00 -0.45 -3.27; Mo 2.03 2.79 0.24; Mo -2.03 2.80 0.24", "strain energy of the fixed cell, eV": 0.31}}}, "compared": {"Mo-rich": {"lowest of these sites": {"r²SCAN": "Mo site", "PBEsol": "Mo site", "RPBE": "Mo site", "optB86b-vdW": "Mo site"}, "each route's highest saddle over the guest on its lowest site, eV": {"as an interstitial": {"r²SCAN": 8.66, "PBEsol": 8.67, "RPBE": 8.25, "optB86b-vdW": 8.48}, "by Mo vacancies": {"r²SCAN": 6.38, "PBEsol": 6.6, "RPBE": 5.96, "optB86b-vdW": 6.25}}, "lowest of these routes": {"r²SCAN": "by Mo vacancies", "PBEsol": "by Mo vacancies", "RPBE": "by Mo vacancies", "optB86b-vdW": "by Mo vacancies"}}, "P-rich": {"lowest of these sites": {"r²SCAN": "Mo site", "PBEsol": "Mo site", "RPBE": "Mo site", "optB86b-vdW": "Mo site"}, "each route's highest saddle over the guest on its lowest site, eV": {"as an interstitial": {"r²SCAN": 10.08, "PBEsol": 10.19, "RPBE": 9.5, "optB86b-vdW": 9.85}, "by Mo vacancies": {"r²SCAN": 4.96, "PBEsol": 5.07, "RPBE": 4.71, "optB86b-vdW": 4.88}}, "lowest of these routes": {"r²SCAN": "by Mo vacancies", "PBEsol": "by Mo vacancies", "RPBE": "by Mo vacancies", "optB86b-vdW": "by Mo vacancies"}}}, "run_times": ["r²SCAN relaxation of the perfect supercell, in our DFT code (128 atoms): 72 s on 16 vCPUs (AMD EPYC).", "r²SCAN single points at the full cutoff, on the fine mesh with a search for lower electronic states, and on the coarse mesh, in our DFT code (128 atoms): 1,116 s on 16 vCPUs (Intel Xeon).", "single points in PBEsol, RPBE, optB86b-vdW, in our DFT code (128 atoms): 131 s on 8 vCPUs (AMD EPYC).", "relaxations of a reference crystal or molecule in each functional, in our DFT code, 8 runs (1 to 8 atoms): 5 to 62 s each on 8 vCPUs (AMD EPYC).", "a search for single sites' forms with the learned potential PET-OMat-S 1.0, which only proposes structures (128 atoms): 42 s on 4 vCPUs (AMD EPYC).", "r²SCAN relaxations of one site, in our DFT code (128 atoms): 317 s on 8 vCPUs (AMD EPYC 9755).", "r²SCAN single points at the full cutoff, on the fine mesh with a search for lower electronic states, and on the coarse mesh, in our DFT code, 6 runs (128 to 129 atoms): 36 to 47 s each on one H100.", "single points in PBEsol, RPBE, optB86b-vdW, in our DFT code, 2 runs (128 to 129 atoms): 14 to 33 s each on one H100.", "a search for forms and paths with the learned potential PET-OMat-S 1.0, which only proposes structures, 2 runs (129 atoms): 1,443 to 1,824 s each on 8 vCPUs (AMD EPYC, Intel Xeon).", "a stretch of the search for the lowest path, which is many r²SCAN relaxations and elastic bands, in our DFT code (129 atoms): 1,168 s on one H100."]}